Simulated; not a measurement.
{"formula": "Ba3SnTa2O9", "space_group": "P-3m1", "property": "refractive index and optical absorption", "method": {"name": "r²SCAN by independent particles, moved to HSE06's gap, without excitons, local fields, phonons or spin–orbit coupling", "program": "dft", "known_error": "In our tests on 54 crystals with direct gaps over 1.2 eV, it missed the refractive index measured below the gap by 3% on average, while Abbe numbers were about a quarter too high, and absorption near the edge was often only half the measured."}, "notes": ["The onsets share the error of HSE06's gap. In our tests on 25 oxides of early transition metals to which it gave 2 to 4 eV, HSE06 missed the measured gap, mostly an edge of absorption, by 0.4 eV on average, and was usually too wide.", "The remaining notes are on the crystal's structure and ground state.", "The gap in r²SCAN is typically 20 to 30% too narrow, by our tests."], "caution": "Some of these results are doubtful; see the notes after them.", "values": {"refractive_index_at_long_wavelengths": 2.19, "electronic_permittivity": 4.79, "refractive_index_at_589_nm": 2.29, "refractive_index_at_589_nm_by_polarisation": {"across c": 2.32, "along c": 2.24}, "birefringence_at_long_wavelengths": 0.052, "birefringence_at_589_nm": 0.081, "abbe_number": null, "onset_of_direct_absorption_at_1_per_μm_eV": 2.93, "onset_above_band_gap_eV": 0.33, "onset_of_direct_absorption_at_10_per_μm_eV": 3.2, "direct_absorption_at_589_nm_per_μm": 0, "efficiency_of_an_ideal_solar_cell_0.5_μm_thick_by_direct_absorption_percent": 6.6}, "structure": {"cell": {"a": 5.918, "c": 7.633}, "sites": [["Ba", "1a", 0, 0, 0], ["Ba", "2d", "1/3", "2/3", 0.3136], ["Sn", "1b", 0, 0, 0.5], ["Ta", "2d", "1/3", "2/3", 0.8376], ["O", "3e", 0.5, 0, 0], ["O", "6i", 0.1759, 0.8241, 0.704]], "relaxed_in": "r²SCAN", "starting_structure": "a calculated one from the Alexandria database"}, "ground_state": {"method": "r²SCAN", "program": "dft", "energy_above_hull_meV_per_atom": 119, "magnetic_order": "none"}, "notes_on_the_results": {"notes": ["Every transition is moved up by 0.74 eV, which makes the least direct gap 2.61 eV, as in HSE06. That is also its band gap.", "The transition across r²SCAN's least direct gap, at A, is weak: its Kane energy 2|p|²/m is 0.25 eV, as a mean over polarisations (0.00 across c and 0.75 along c). The first transition at that point whose mean Kane energy is 1 eV or more lies 0.92 eV higher.", "Direct absorption that is under 1 per μm, but can still matter in a thick piece, begins at the least direct gap of 2.61 eV.", "Some polarisation reaches 1 per μm at 2.67 eV, and at 3.05 eV all of them do, a spread of 0.38 eV. By axis, it is first reached at 3.05 eV across c and 2.67 eV along c.", "Up to 10 eV, the mean ε₂, smoothed by 0.1 eV, has peaks of 2.5 at 3.4 eV, 8.5 at 6.2 eV and 6.2 at 7.1 eV.", "The mean index rises by 0.1089 from 656 to 486 nm, for an Abbe number of 11.9, which doesn't count, since the crystal absorbs at or near those wavelengths.", "Sunlight (AM1.5G) offers 5.0 mA/cm² above the band gap of 2.61 eV, of which a film 500 nm thick on a mirror, with no reflection at its front, absorbs 3.1. With only the radiative loss of a perfect absorber with that gap, a film's efficiency would be 6.6%.", "Spin–orbit coupling, which is left out, narrows the least direct gap by 0.08 eV, and may move the onsets by as much."]}, "run_times": {"this_property": ["HSE06 single point with band energies (15 atoms, 48 k-points, bands at 3 k-points): 26 s on 16 vCPUs (AMD EPYC).", "r²SCAN single point with independent-particle optics (15 atoms, 100 k-points, 136 bands, k·p interpolation between the k-points): 52 s on 4 vCPUs (AMD EPYC).", "r²SCAN single point with independent-particle optics (15 atoms, 100 k-points, 1 k-point for the optics, 48 empty bands): 16 s on 4 vCPUs (AMD EPYC).", "Together these used 11 vCPU-minutes."]}}